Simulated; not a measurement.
{"formula": "Mo3Te2Se4", "space_group": "P-6m2", "property": "band gap", "method": {"name": "HSE06, without phonons or spin–orbit coupling, but for the values that name the coupling", "program": "dft"}, "notes": ["The change that spin–orbit coupling makes to the gap is from HSE06 made self-consistent with it.", "In our tests on 16 gaps under 4 eV, HSE06 with the coupling was 0.2 eV narrower than measured on average, and it can be 1 eV narrower in an ionic crystal."], "values": {"band_gap_eV": 0.88, "gap_type": "indirect", "valence_top_at": "L", "conduction_bottom_at": "K", "least_direct_gap_eV": 0.97, "least_direct_gap_at": "H", "band_gap_with_spin_orbit_eV": 0.78, "gap_type_with_spin_orbit": "direct, or nearly so", "least_direct_gap_with_spin_orbit_eV": 0.78}, "structure": {"cell": {"a": 3.379, "c": 20.831}, "sites": [["Mo", "1a", 0, 0, 0], ["Mo", "2h", "1/3", "2/3", 0.3294], ["Te", "2h", "1/3", "2/3", 0.0892], ["Se", "2g", 0, 0, 0.251], ["Se", "2g", 0, 0, 0.4078]], "relaxed_in": "r²SCAN+rVV10", "starting_structure": "a calculated one from the Alexandria database"}, "ground_state": {"method": "r²SCAN+rVV10", "program": "dft", "energy_above_hull_meV_per_atom": 37, "band_gap_eV": 0.64, "band_gap_with_spin_orbit_eV": 0.57, "magnetic_order": "none"}, "notes_on_the_results": {"on_the_method": {"known_error": "In our tests on 27 semiconductors to which it gave under 1 eV, HSE06 missed the measured gap by 0.2 eV on average."}}, "run_times": {"this_property": ["HSE06 single point with band energies, 2 runs (9 atoms, bands at 3 k-points): 18 s (25 k-points) and 46 s (128 k-points) on 16 vCPUs (AMD EPYC).", "HSE06 single point (9 atoms, 128 k-points): 57 s on 16 vCPUs (AMD EPYC).", "HSE06+SOC single point with band energies (9 atoms, 25 k-points, bands at 3 k-points): 86 s on 16 vCPUs (AMD EPYC).", "Together these used 55 vCPU-minutes."]}}